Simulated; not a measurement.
{"formula": "K2SrMgBr6", "space_group": "P2_1/c", "property": "spin–orbit splittings at the band edges", "method": {"name": "r²SCAN with spin–orbit coupling", "program": "dft", "known_error": "In our tests on 11 semiconductors with no atom heavier than tellurium, r²SCAN's split-off energies were typically 5% under the measured ones (in Carrier and Wei, arXiv:cond-mat/0403409), while its gaps are usually too narrow, and its spin splittings have had only one test against measurement (Sakano et al., arXiv:1205.3005)."}, "notes": ["The bands, and so the gap, were made self-consistent with spin–orbit coupling, with no atom moved.", "The crystal has an inversion, which with time reversal keeps every level twofold, so no band's spins are split.", "The remaining notes are on the crystal's structure and ground state.", "The gap of a halide in r²SCAN+rVV10 is typically 25 to 35% too narrow, by our tests."], "caution": "Some of these results are doubtful; see the notes after them.", "values": {"r²SCAN_gap_without_the_coupling_eV": 5.19, "r²SCAN_gap_with_the_coupling_eV": 5.03, "valence_top_at": "Γ", "conduction_bottom_at": "Γ", "valence_spin_splitting_meV": 0, "valence_spin_splitting_coefficient_α_eV_Å": 0, "conduction_spin_splitting_meV": 0, "conduction_spin_splitting_coefficient_α_eV_Å": 0}, "structure": {"cell": {"a": 7.416, "b": 7.926, "c": 13.057, "beta": 124.04}, "sites": [["K", "4e", 0.2841, 0.084, 0.7535], ["Sr", "2a", 0, 0, 0], ["Mg", "2d", 0.5, 0, 0.5], ["Br", "4e", 0.1567, 0.0274, 0.2667], ["Br", "4e", 0.2556, 0.6784, 0.0535], ["Br", "4e", 0.385, 0.2088, 0.056]], "relaxed_in": "r²SCAN+rVV10", "starting_structure": "a calculated one from the Alexandria database"}, "ground_state": {"method": "r²SCAN+rVV10", "program": "dft", "energy_above_hull_meV_per_atom": 29, "magnetic_order": "none"}, "notes_on_the_results": {"notes": ["Without the coupling, the valence edge at Γ has three levels within 44 meV. With it, the second pair of levels there lies 37 meV lower than the first, and the third 176 meV lower. The closest fit to one threefold level has a split-off energy of 154 meV. That doesn't count as a value, since without the coupling another level lies only 73 meV beyond them, and may be among those pairs.", "Without the coupling, the conduction edge isn't a threefold level that lies clear of the other bands, so it gets no split-off energy."]}, "run_times": {"this_property": ["r²SCAN single point (20 atoms, 18 k-points): 16 s on 4 vCPUs (Intel Xeon).", "r²SCAN single point (20 atoms, 72 k-points): 14 s on 16 vCPUs (Intel Xeon).", "r²SCAN single point with band energies, 2 runs (20 atoms, 18 k-points): 29 s (bands at 31 k-points) and 33 s (bands at 68 k-points) on 16 vCPUs (Intel Xeon).", "r²SCAN+SOC single point with band energies (20 atoms, 18 k-points, with a search for the band edges over many further k-points): 29 s on 16 vCPUs (Intel Xeon).", "Together these used 29 vCPU-minutes."]}}